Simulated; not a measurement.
{"formula": "CuCl", "space_group": "F-43m", "property": "the electronic and static permittivities, Born charges and optical vibrations at Γ", "method": {"name": "the dielectric response, starting from the crystal as relaxed in revPBE", "program": "our DFT code", "run_in": "revPBE", "as_run": ["Our DFT code calculated the response to a field and the vibrations at Γ by perturbation theory in revPBE, for the relaxed crystal."], "by_quantity": ["birefringence: revPBE, of the electrons alone, at long wavelengths; in size", "refractive index: revPBE, of the electrons alone, at long wavelengths"], "in_general": "Perturbation theory gives the electronic permittivity and, except in most magnets, the Born charges. Where it can't take the ground state's functional, another stands in. Harmonic vibrations give the ions' part. Against measurements, r²SCAN's electronic permittivity was typically 5% off (HSE06's 2%), at worst 31% high or 66% low, and the top frequency 3%. Across 120 crystals, r²SCAN's static permittivity was typically 4% off below 20, and 21% above. Our DFT code gives the electrons' response and force constants. A repeat uses VASP. Our own scripts take slopes where runs give only forces or Berry phases, impose symmetry and sum rules, find the modes, and apply Gonze and Lee's formulas.", "caveats": ["In our tests r²SCAN's ε∞ was 7% above measurement in GaAs, but 29% in Cu₂O, whose band edge has d states."]}, "notes": ["Our DFT code calculated the response to a field and the vibrations at Γ by perturbation theory in revPBE, for the relaxed crystal."], "caution": "Some of these results are doubtful; see the notes after them.", "structure": {"cell": {"a": 5.508}, "sites": [["Cu", "4a", 0, 0, 0], ["Cl", "4c", 0.25, 0.25, 0.25]], "relaxed_in": "revPBE", "starting_structure": "a measured one from the Crystallography Open Database"}, "values": {"electronic_permittivity": 4.96, "static_permittivity": 11.0, "refractive_index": 2.226, "birefringence": 0, "lowest_optical_vibration_at_Γ_in_cm⁻¹": 108, "highest_vibration_at_Γ_without_the_longitudinal_shift_in_cm⁻¹": 108, "highest_vibration_at_Γ_with_the_longitudinal_shift_in_cm⁻¹": 161}, "notes_on_the_results": {"notes": ["Electronic permittivity ε∞, with the ions held: 4.96. Well below the gap and above the vibrations, the mean gives a refractive index of 2.226. In revPBE, whose gaps are usually too narrow, the least direct gap is only 0.56 eV, so the index and the figures that follow from it may be too large. In our tests r²SCAN's ε∞ was 7% above measurement in GaAs, but 29% in Cu₂O, whose band edge has d states.", "Born charges in e, as means over directions: Cu +1.17, Cl −1.17.", "Static permittivity, with the ions free and the cell held: 11.0. The ions' part comes from the vibration at 108 cm⁻¹, whose kinetic energy is 64% Cl and 36% Cu.", "Optical vibrations at Γ, without the longitudinal shift, in cm⁻¹: 108* (×3). Those marked * are infrared-active. With the field that a long polar wave brings, the highest frequency in any direction is 161 cm⁻¹."], "on_the_method": {"caveats": ["In revPBE, whose gaps are usually too narrow, the least direct gap is only 0.56 eV, so the index and the figures that follow from it may be too large."]}}, "run_times": {"this_calculation": ["Our DFT code, revPBE DFPT Γ-point phonons, permittivity and Born charges with their ground state (2 atoms, 1,024 k-points, 3,240-point k-mesh for the field's response in a reduced basis): 74 s on 4 vCPUs (Intel Xeon)."]}}